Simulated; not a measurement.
{"formula": "CsK3As2O5", "space_group": "Cm", "property": "spin–orbit splittings at the band edges", "method": {"name": "r²SCAN with spin–orbit coupling", "program": "dft", "known_error": "In our tests on 11 semiconductors with no atom heavier than tellurium, r²SCAN's split-off energies were typically 5% under the measured ones (in Carrier and Wei, arXiv:cond-mat/0403409), while its gaps are usually too narrow, and its spin splittings have had only one test against measurement (Sakano et al., arXiv:1205.3005)."}, "notes": ["The bands, and so the gap, were made self-consistent with spin–orbit coupling, with no atom moved.", "Coordinates of k are in the reciprocal axes of the conventional cell.", "The remaining notes are on the crystal's structure and ground state.", "The gap in r²SCAN is typically 20 to 30% too narrow, by our tests."], "structure": {"cell": {"a": 9.44, "b": 6.485, "c": 7.53, "beta": 99.82}, "sites": [["Cs", "2a", 0, 0, 0], ["K", "2a", 0.0001, 0, 0.5056], ["K", "2a", 0.3313, 0, 0.36], ["K", "2a", 0.6617, 0, 0.6523], ["As", "2a", 0.3678, 0, 0.8307], ["As", "2a", 0.6552, 0, 0.2053], ["O", "2a", 0.5564, 0, 0.9684], ["O", "4b", 0.0849, 0.2923, 0.3059], ["O", "4b", 0.3856, 0.2071, 0.691]], "relaxed_in": "r²SCAN", "starting_structure": "a calculated one from the Open Quantum Materials Database"}, "values": {"r²SCAN_gap_without_the_coupling_eV": 3.55, "r²SCAN_gap_with_the_coupling_eV": 3.55, "valence_top_at": "zone-boundary point k = (1, 0, 0)", "conduction_bottom_at": "Γ", "valence_spin_splitting_meV": 0, "valence_spin_splitting_coefficient_α_eV_Å": "under 0.05", "conduction_spin_splitting_meV": 0, "conduction_spin_splitting_coefficient_α_eV_Å": "under 0.05"}, "ground_state": {"method": "r²SCAN", "program": "dft", "energy_above_hull_meV_per_atom": 43, "magnetic_order": "none"}, "notes_on_the_results": {"notes": ["Without the coupling, neither edge is a threefold level that lies clear of the other bands, so no split-off energy is given.", "Spins at the valence edge: the band's two branches lie within 1 meV of each other. Near the zone-boundary point k = (1, 0, 0) they have no splitting that is linear in k, or one with a coefficient under 0.05 eV Å. The fit gives about 0.015, which is too small to be resolved here.", "Spins at the conduction edge: the band's two branches lie within 1 meV of each other. Near Γ they have no splitting that is linear in k, or one with a coefficient under 0.05 eV Å. The fit gives about 0.016, which is too small to be resolved here."]}, "run_times": {"this_property": ["r²SCAN+SOC single point with band energies (11 atoms, 48 k-points, with a search for the band edges over many further k-points): 36 s on 16 vCPUs (Intel Xeon)."]}}